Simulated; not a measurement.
{"series": "desorption of a radical, as the reaction changes (crystal: GaN; face: (000-1); cover of the other sites: H; other atom's group: H; at a surface N atom, with one top atom in four uncovered)", "what_changes": "the reaction", "about": "These values are gathered from the members' own records, and the series may have further members that aren't given here. A pair of members is compared in the methods that have both. The methods disagree on it if two put it in opposite orders, each by more than any stated margin, and it's otherwise too close to tell if one is within that margin. Signs are counted likewise. A percentage is null where the mean size is within the margin. Agreement between methods doesn't show that they're right.", "quantities": [{"quantity": "the desorption energy, in eV", "methods_and_checks": ["Plane-wave PAW DFT on slabs in the DFT code, with no zero-point terms. A learned potential proposed the structures, r²SCAN+rVV10 converged them, and any other method is a single point on those. Too few measurements were found to check this sort of step. Against the measured barrier to methyl's desorption from GaAs(001), whose face and coverage needn't be ours, r²SCAN+rVV10 was 0.37 eV too low (19% of its size). On the same structures the error was 0.26 eV (13%) in HSE06-D3(BJ), 0.36 eV (18%) in rev-vdW-DF2, 0.74 eV (38%) in RPBE. RPBE has no dispersion term, so can put a state that dispersion binds, as it does a large adsorbed molecule, far too high. The methods' agreement is therefore also counted without it."], "members": [{"member": "CH₃* → CH₃(g)", "r²SCAN+rVV10": 3.64, "HSE06-D3(BJ)": 3.95, "rev-vdW-DF2": 3.86, "RPBE": 3.25}, {"member": "C₂H₅* → C₂H₅(g)", "r²SCAN+rVV10": 3.58, "HSE06-D3(BJ)": 3.9, "rev-vdW-DF2": 3.76, "RPBE": 2.92}, {"member": "H* → H(g)", "r²SCAN+rVV10": 4.72, "HSE06-D3(BJ)": 4.85, "rev-vdW-DF2": 4.81, "RPBE": 4.54}], "agreement": {"margin": 0.03, "all methods but RPBE": {"on_each_member's_sign": {"agree": 3, "disagree": 0}, "on_each_pair's_order": {"agree": 3, "disagree": 0}}, "all methods": {"on_each_member's_sign": {"agree": 3, "disagree": 0}, "on_each_pair's_order": {"agree": 3, "disagree": 0}}, "HSE06-D3(BJ) against r²SCAN+rVV10": {"on_each_member's_sign": {"agree": 3, "disagree": 0}, "on_each_pair's_order": {"agree": 3, "disagree": 0}, "mean_difference": 0.253, "mean_absolute_difference_as_percent_of_the_mean_size": 6.4, "mean_absolute_difference_in_changes_between_members_as_percent_of_their_mean_size": 16.7}, "rev-vdW-DF2 against r²SCAN+rVV10": {"on_each_member's_sign": {"agree": 3, "disagree": 0}, "on_each_pair's_order": {"agree": 3, "disagree": 0}, "mean_difference": 0.163, "mean_absolute_difference_as_percent_of_the_mean_size": 4.1, "mean_absolute_difference_in_changes_between_members_as_percent_of_their_mean_size": 11.4}, "RPBE against r²SCAN+rVV10": {"on_each_member's_sign": {"agree": 3, "disagree": 0}, "on_each_pair's_order": {"agree": 3, "disagree": 0}, "mean_difference": -0.41, "mean_absolute_difference_as_percent_of_the_mean_size": 10.3, "mean_absolute_difference_in_changes_between_members_as_percent_of_their_mean_size": 42.1}}}]}